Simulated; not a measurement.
{"formula": "Fe4CoAl", "space_group": "P4/mmm", "property": "electric field gradients and quadrupole couplings", "method": {"name": "r²SCAN", "program": "dft", "known_error": "In our tests on 74 crystals, none a known magnet or with a U, 83 quadrupole couplings lay typically 10% from the measured ones, but small ones can be far off, and in four salts with nearly degenerate d orbitals Fe's Mössbauer splittings were mostly 1.6 to 3 times too large."}, "notes": ["The gradients are for atoms at rest. Vzz is the tensor's principal value of largest size. A coupling is the size of eQVzz/h, for the isotope's tabulated quadrupole moment Q (Stone, IAEA, INDC(NDS)-0833, 2021). A site's number counts its element's sites in the structure's order.", "The gradients are those of the magnetic state, whose order, uneven filling of the orbitals or slight distortion can give a site a gradient or an asymmetry that the structure's symmetry forbids. Where it makes a site's atoms differ, the largest is given. An NQR line leaves out the hyperfine field of that order, which would split it.", "The remaining notes are on the crystal's structure and ground state.", "r²SCAN puts the magnetic metals Cr, Fe and Co too low in energy beside many of their compounds, so one that has been made can seem unstable, most of all where that element is among its competing phases.", "r²SCAN can give a metal moments that are too large, or that the real one lacks, and can choose the wrong order."], "caution": "Some of these results are doubtful; see the notes after them.", "structure": {"cell": {"a": 2.947, "c": 8.205}, "sites": [["Fe", "2g", 0, 0, 0.329], ["Fe", "2h", 0.5, 0.5, 0.1655], ["Co", "1a", 0, 0, 0], ["Al", "1d", 0.5, 0.5, 0.5]], "relaxed_in": "r²SCAN", "starting_structure": "a calculated one from the Alexandria database"}, "values": {"sites": {"Fe1": {"Vzz_1e21_V_per_m2": 0.4, "asymmetry": 0.0}, "Fe2": {"Vzz_1e21_V_per_m2": 0.66, "asymmetry": 0.0}, "Co": {"Vzz_1e21_V_per_m2": -1.65, "asymmetry": 0.0, "isotope": "59Co", "quadrupole_coupling_size_MHz": 16.8, "highest_NQR_line_MHz": 3.6}, "Al": {"Vzz_1e21_V_per_m2": -0.41, "asymmetry": 0.0, "Vzz_axis": "along c (towards a neighbouring Fe)", "isotope": "27Al", "quadrupole_coupling_size_MHz": 1.44, "highest_NQR_line_MHz": 0.432}}}, "ground_state": {"method": "r²SCAN", "program": "dft", "energy_above_hull_meV_per_atom": 74, "magnetic_order": "ferromagnetic"}, "notes_on_the_results": {"notes": ["By Löwdin's projections, Al's p orbital along the axis of Vzz holds 0.99 electrons, and the two across it 0.87 each on average. These counts move charge from anions to cations, so they compare only between sites with like neighbours, and to about 0.03 electron. In our tests an imbalance of under 0.2 electron followed the gradient poorly.", "At Fe1, Fe2 and Co, a coarser mesh of k-points may change the gradient by up to a quarter, or by 0.04 × 10²¹ V/m² where it is small."]}, "run_times": {"this_property": ["r²SCAN single point with electric field gradients, 2 runs (6 atoms, spin-polarised): 30 s (2,560 k-points) and 42 s (5,488 k-points) on 16 vCPUs (AMD EPYC).", "r²SCAN single point (6 atoms, 1,152 k-points, spin-polarised): 47 s on 4 vCPUs (AMD EPYC).", "Together these used 22 vCPU-minutes."]}}